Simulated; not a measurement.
{"formula": "SnGeO3", "space_group": "R-3", "property": "lattice thermal conductivity", "of": {"temperature_K": 600}, "method": {"name": "the phonons' Boltzmann equation with three-phonon, four-phonon and isotope scattering, and wave-like tunnelling between branches, on forces from r²SCAN+rVV10", "program": "The DFT code, phono3py 4.13 and FourPhonon 1.3, with our own scripts for the force constants", "known_error": "In our test of r²SCAN+rVV10 near 300 K on 14 crystals of layers or chains, and none of molecules, it was typically a factor of 1.4 from the measured value, and mostly too high."}, "notes": ["The crystal is taken as perfectly ordered, and any mixing of its elements on one kind of site, as in a solid solution, would usually lower the conductivity, and greatly if their masses differ widely.", "The conductivity is a mean over directions, for the perfect lattice as it is at 0 K, whether or not that survives to this temperature.", "The force constants were fitted to the forces in 142 randomly displaced supercells, with Born charges found by perturbation theory with r²SCAN.", "The strongest bonds set the cubic forces' share, which says little of a loosely held atom.", "The carriers' medians are weighted by the heat that each mode carries, and that of the free path needn't be the product of the other two. These medians follow whichever modes still carry the heat, so more scattering can raise them.", "Branches are counted from the lowest at each wavevector.", "The phonons' mesh has 1,089 wavevectors, and a listed mode's share of the heat is that of all its equivalent wavevectors together. The modes nearest Γ also stand for the longer waves that the mesh misses, so their shares, and those of the lowest frequencies, depend on the mesh.", "Tunnelling between branches is in the conductivity, and is left out of the shares of the heat and of the medians.", "The grains' walls are taken to scatter every phonon.", "Wavevectors q are in the reciprocal axes of the conventional cell.", "The values leave out spin–orbit coupling.", "The remaining notes are on the crystal's structure and ground state.", "The gap in r²SCAN+rVV10 is typically 20 to 30% too narrow, by our tests."], "caution": "Some of these results are doubtful; see the notes after them.", "structure": {"cell": {"a": 4.924, "c": 20.861}, "sites": [["Sn", "6c", 0, 0, 0.1055], ["Ge", "6c", 0, 0, 0.3332], ["O", "18f", 0.0005, 0.3638, 0.0499]], "relaxed_in": "r²SCAN+rVV10", "starting_structure": "a calculated one from the Open Quantum Materials Database"}, "values": {"conductivity_W_per_m_K": 9.2, "conductivity_by_axis_W_per_m_K": null, "isotopically_pure_conductivity_W_per_m_K": 9.3, "conductivity_in_100_nm_grains_W_per_m_K": 5.0, "frequency_below_which_heat_is_carried_in_100_nm_grains_cm-1": {"50%": 65, "90%": 221}, "percent_of_heat_by_the_lowest_three_branches_in_100_nm_grains": 79, "lattice_thermal_diffusivity_mm2_per_s": 3.5, "isochoric_heat_capacity_MJ_per_m3_K": 2.61, "heat_carriers": {"median_free_path_nm": 86, "median_speed_km_per_s": 3.1, "median_lifetime_ps": 24, "percent_of_heat_capacity_that_carries_half_the_heat": 0.59}, "frequency_below_which_heat_is_carried_cm-1": {"50%": 47, "90%": 135}, "percent_of_heat_by_frequency_cm-1": {"0 to 25": 12, "25 to 50": 44, "50 to 75": 20, "75 to 100": 8, "100 to 125": 5, "125 to 150": 2, "150 to 175": 2, "175 to 200": 1, "200 to 225": 1, "225 to 250": 1, "over 250": 5}, "percent_of_heat_by_branch": {"1": 20, "2": 24, "3": 45, "4": 1, "5": 1, "6": 1, "7 to 30": 8}, "modes_that_carry_the_most_heat": [{"branch": 3, "at": "q = (1/11, 0, 0)", "equivalent_wavevectors": 6, "frequency_cm-1": 44, "speed_km_per_s": 5.9, "lifetime_ps": 54, "percent_of_heat": 6.9}, {"branch": 3, "at": "q = (1/11, 0, 1/3)", "equivalent_wavevectors": 6, "frequency_cm-1": 45, "speed_km_per_s": 5.7, "lifetime_ps": 48, "percent_of_heat": 4.6}, {"branch": 3, "at": "q = (0, 1/11, 1/3)", "equivalent_wavevectors": 6, "frequency_cm-1": 44, "speed_km_per_s": 5.7, "lifetime_ps": 46, "percent_of_heat": 4.4}, {"branch": 3, "at": "q = (0, 0, 1/3)", "equivalent_wavevectors": 2, "frequency_cm-1": 12, "speed_km_per_s": 2.2, "lifetime_ps": 880, "percent_of_heat": 3.9}, {"branch": 2, "at": "q = (1/11, 0, 0)", "equivalent_wavevectors": 6, "frequency_cm-1": 26, "speed_km_per_s": 3.6, "lifetime_ps": 59, "percent_of_heat": 2.8}, {"branch": 3, "at": "q = (1/11, 0, 2/3)", "equivalent_wavevectors": 6, "frequency_cm-1": 48, "speed_km_per_s": 5.3, "lifetime_ps": 34, "percent_of_heat": 2.2}, {"branch": 3, "at": "q = (0, 1/11, 2/3)", "equivalent_wavevectors": 6, "frequency_cm-1": 47, "speed_km_per_s": 5.2, "lifetime_ps": 34, "percent_of_heat": 2.1}, {"branch": 2, "at": "q = (0, 1/11, 1/3)", "equivalent_wavevectors": 6, "frequency_cm-1": 28, "speed_km_per_s": 3.5, "lifetime_ps": 53, "percent_of_heat": 1.9}], "heat_capacity_weighted_anharmonic_linewidth_percent_of_frequency": 2.7, "cubic_forces_at_classical_thermal_displacements_percent_of_harmonic": 19, "four_phonon_percent_of_heat_carrying_phonons_scattering": 5, "tunnelling_percent_of_conductivity": 4}, "ground_state": {"method": "r²SCAN+rVV10", "program": "dft", "energy_above_hull_meV_per_atom": 22, "magnetic_order": "none"}, "notes_on_the_results": {"notes": ["The values by direction aren't settled, since the mesh of phonons is too coarse for them.", "The conductivity would be 7% higher without four-phonon scattering, and 5% lower in the relaxation-time approximation.", "Our own correction for the longest sound waves, which phono3py's mesh samples poorly, gives 13% of the conductivity.", "Tunnelling isn't calculated again for the mean values without four-phonon scattering, with one isotope of each element and in grains, but is held at 0.38 W/(m K).", "By the fitted force constants, the lowest optical mode at Γ is 119 cm⁻¹, moving the atoms mostly perpendicular to c, with 98% of its kinetic energy on Sn; and the lowest mode of the waves that double the cell, at q = (0, 0, 3/2), is 28 cm⁻¹, moving the atoms mostly perpendicular to c, with 48% of its kinetic energy on Sn, 32% on Ge and 21% on O. Under 40 cm⁻¹ the fit can be off by tens of cm⁻¹, and can hide a weak instability.", "A separate calculation of its harmonic spectrum, by frozen waves, found no imaginary mode at its own wavevectors.", "The remaining notes are on the crystal's structure and ground state.", "Only estimates put some other structures of this formula higher, so one may still be lower. They rest partly on a stored DFT result in the DFT code's r²SCAN, shifted by a fit to the scale of the DFT code's r²SCAN+rVV10, and partly on structures that a learned potential relaxed, and DFT didn't."]}, "run_times": {"this_property": ["Drawing of randomly displaced supercells: 2 s on 4 vCPUs (Intel Xeon).", "r²SCAN+rVV10 single point, 73 runs: from 6 s (30 atoms, 6 k-points) to 35 s (50 atoms, 12 k-points) on 4 vCPUs, summing to 20 min.", "r²SCAN+rVV10 single point, 73 runs: from 5 s (40 atoms, 2×2×2 k-mesh) to 31 s (50 atoms, 6 k-points) on 16 vCPUs, summing to 12 min.", "r²SCAN DFPT permittivity and Born charges with their ground state (10 atoms, 81 k-points, further k-points of its own for the field's response): 12 s on 16 vCPUs (AMD EPYC).", "phono3py and FourPhonon, phonon Boltzmann transport with three-phonon scattering and randomly sampled four-phonon processes, after a fit of force constants to given forces (10 atoms, 1,089 three-phonon q-points): 6.7 min on 16 vCPUs (AMD EPYC).", "Together these used 6.3 vCPU-hours."]}}